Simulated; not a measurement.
{"formula": "Ni2(TeO3)Cl2", "space_group": "P2_1/m", "property": "band gap", "method": {"name": "HSE06, without phonons or spin–orbit coupling, but for the values that name the coupling", "program": "dft", "known_error": "In our tests on 44 magnetic insulators of 3d metals, HSE06 missed the measured gap, mostly an edge of absorption, by 0.7 eV on average, and was usually too wide."}, "notes": ["Whether the gap is direct is judged in the zone of the magnetic cell, which is twice as large as the crystal's primitive cell and folds its bands.", "Excitations within a partly filled d shell can absorb light far below this gap.", "That is with the moments along c, and is only an estimate, since a magnet's band edges may be other states in the two methods.", "The remaining notes are on the crystal's structure and ground state.", "r²SCAN+U+rVV10 can choose the wrong magnetic order, or give one to a crystal that really has none."], "values": {"band_gap_eV": 3.72, "gap_type": "indirect", "least_direct_gap_eV": 3.89, "band_gap_with_spin_orbit_eV": 3.71, "sizes_of_the_largest_moments_within_atomic_spheres_μB": {"Ni": 1.69}}, "structure": {"cell": {"a": 5.025, "b": 6.65, "c": 8.026, "beta": 106.1}, "sites": [["Ni", "2a", 0, 0, 0], ["Ni", "2e", 0.2693, 0.25, 0.8014], ["Te", "2e", 0.6072, 0.25, 0.2583], ["Cl", "2e", 0.1646, 0.25, 0.5013], ["Cl", "2e", 0.7466, 0.25, 0.7937], ["O", "2e", 0.2611, 0.25, 0.0696], ["O", "4f", 0.2381, 0.541, 0.8387]], "relaxed_in": "r²SCAN+U+rVV10 (U = 2.4 eV on Ni)", "starting_structure": "a calculated one from the Open Quantum Materials Database"}, "ground_state": {"method": "r²SCAN+U+rVV10", "program": "dft", "energy_above_hull_meV_per_atom": 18, "band_gap_eV": 2.75, "band_gap_with_spin_orbit_eV": 2.74, "magnetic_order": "antiferromagnetic"}, "notes_on_the_results": {"notes": ["The gap with spin–orbit coupling is HSE06's, less the 0.01 eV that the coupling takes from the gap in r²SCAN+U+rVV10 on this structure."]}, "run_times": {"this_property": ["HSE06 single point with band energies (32 atoms, 18 k-points, bands at 6 k-points, spin-polarised): 1.8 min on 32 vCPUs (Intel Xeon)."]}}